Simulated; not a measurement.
{"formula": "Na3LuI6", "space_group": "C2", "property": "Bader charges", "method": {"name": "r²SCAN+rVV10, with Bader's analysis of the density", "program": "our DFT code", "known_error": "In our tests on over 100 crystals, our DFT code's and VASP's mean charges of an element differed by 0.01 e in the median, and by about 0.3 e at most, in perchlorates, where our DFT code's match a calculation with all the electrons."}, "notes": ["A Bader charge is not an oxidation state: in a salt it's usually smaller, and in an alloy it also counts how the atoms share the space.", "Our own script averages the atoms' charges, and gives any maximum of the density on a bond between two like atoms of a non-metal or metalloid to those atoms.", "The values leave out spin–orbit coupling.", "The remaining notes are on the crystal's structure and ground state.", "The gap of a halide in r²SCAN+rVV10 is typically 25 to 35% too narrow, by our tests.", "With spin–orbit coupling a gap in r²SCAN+rVV10 is usually too narrow, so it needn't be nearer the real one than the gap without."], "values": {"mean_charges_e": {"Na": 0.86, "Lu": 1.94, "I": -0.76}, "mean_basin_volumes_Å3": {"Na": 10.0, "Lu": 15.3, "I": 53.2}}, "structure": {"cell": {"a": 7.72, "b": 13.281, "c": 7.66, "beta": 110.14}, "sites": [["Na", "2a", 0, 0, 0], ["Na", "2a", 0, 0.3354, 0], ["Na", "2b", 0, 0.8397, 0.5], ["Lu", "2a", 0, 0.6673, 0], ["I", "4c", 0.2332, 0.6673, 0.7602], ["I", "4c", 0.2415, 0.8244, 0.2453], ["I", "4c", 0.2406, 0.5103, 0.2451]], "relaxed_in": "r²SCAN+rVV10", "starting_structure": "a calculated one, made by putting other elements into a structure from the Materials Project or the Crystallography Open Database and relaxing it with the learned potential PET-OMat"}, "ground_state": {"method": "r²SCAN+rVV10", "program": "our DFT code", "energy_above_hull_meV_per_atom": 12, "magnetic_order": "none"}, "run_times": {"this_property": ["Our DFT code, r²SCAN+rVV10 single point with Bader charges (10 atoms, 5×5×5 k-mesh): 29 s on 16 vCPUs (Intel Xeon)."]}}